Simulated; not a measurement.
{"formula": "SrSnS3", "space_group": "Pnma", "property": "electronic permittivity and Born charges", "method": {"name": "HSE06 perturbation theory, with the ions held, on the structure from r²SCAN", "program": "dft", "known_error": "In our tests of HSE06 on 19 crystals without moments, the electronic permittivity was typically 2% from the measured one, and at worst 35% too low."}, "notes": ["Those differ slightly, which adds to the error of any difference between the runs, and can by itself fail a check.", "The indices and the reflectance, at normal incidence, hold well below the gap and above the vibrations, and the polarisability is by Clausius and Mossotti's relation. A single permittivity is a mean over directions, and the single index and the reflectance follow from the mean electronic permittivity. The principal indices are listed lowest first, and the birefringence is their spread.", "Tensors have x along a and y in the plane of a and b, and a Born tensor is that of the atom at its site's listed position, with a row for each direction of the field. An element's sites are numbered in the structure's order.", "The structure's stability wasn't tested in HSE06.", "The values leave out spin–orbit coupling.", "The remaining notes are on the crystal's structure and ground state.", "The gap in r²SCAN is typically 20 to 30% too narrow, by our tests."], "caution": "Some of these results are doubtful; see the notes after them.", "values": {"electronic_permittivity": 6.67, "refractive_index": 2.58, "principal_refractive_indices": [2.452, 2.619, 2.673], "birefringence": 0.221, "reflectance_below_the_gap": 0.195, "electronic_polarisability_Å3_per_formula_unit": 17.9, "electronic_permittivity_tensor": [[6.86, 0, 0], [0, 7.15, 0], [0, 0, 6.01]], "born_charges_e": [{"site": "Sr", "mean": 2.72, "tensor": [[2.85, 0, -0.23], [0, 2.27, 0], [0.35, 0, 3.03]]}, {"site": "Sn", "mean": 4.35, "tensor": [[4.06, 0, 0.34], [0, 5.52, 0], [0.47, 0, 3.46]]}, {"site": "S1", "mean": -2.16, "tensor": [[-2.29, 0, 0.01], [0, -1.93, 0], [-0.09, 0, -2.26]]}, {"site": "S2", "mean": -2.42, "tensor": [[-2.03, 0, -0.5], [0, -3.15, 0], [-0.27, 0, -2.07]]}, {"site": "S3", "mean": -2.49, "tensor": [[-2.58, 0, -0.43], [0, -2.71, 0], [-0.31, 0, -2.16]]}]}, "structure": {"cell": {"a": 8.336, "b": 3.888, "c": 14.179}, "sites": [["Sr", "4c", 0.0754, 0.25, 0.1769], ["Sn", "4c", 0.3278, 0.25, 0.9422], ["S", "4c", 0.2039, 0.25, 0.785], ["S", "4c", 0.3472, 0.25, 0.5047], ["S", "4c", 0.4737, 0.25, 0.1043]], "relaxed_in": "r²SCAN", "starting_structure": "a calculated one from the Materials Project"}, "ground_state": {"method": "r²SCAN", "program": "dft", "energy_above_hull_meV_per_atom": 4, "magnetic_order": "none"}, "notes_on_the_results": {"notes": ["The field's first k-mesh was too coarse, so HSE06's response is from a finer one.", "Where the gap without exact exchange is narrow or closed, as it is here, HSE06's electronic permittivity can be far off."]}, "run_times": {"this_property": ["HSE06 single point (20 atoms, 16 k-points): 31 s on 16 vCPUs (AMD EPYC).", "HSE06 DFPT permittivity and Born charges with their ground state (20 atoms, 16 k-points): 16 min on 32 vCPUs (AMD EPYC).", "r²SCAN DFPT permittivity and Born charges with their ground state (20 atoms, 16 k-points): 91 s on 16 vCPUs (AMD EPYC).", "r²SCAN DFPT permittivity and Born charges with their ground state (20 atoms, 60 k-points, further k-points of its own for the field's response): 56 s on 16 vCPUs (AMD EPYC).", "HSE06 DFPT permittivity and Born charges with their ground state (20 atoms, 72 k-points, further k-points of its own for the field's response): 6.0 min on 32 vCPUs (AMD EPYC).", "Together these used 12 vCPU-hours."]}}